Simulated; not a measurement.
{"material": "amorphous Si₂₉Se₇₁", "nominal_atomic_percent": {"Se": 71.0, "Si": 29.0}, "how_its_cells_were_made": "A learned potential (a NEP) cooled 6 melts of about 100 atoms (starting temperature 1200 K) at 0.7 K/ps, under 0.3 GPa, and another, PET-MAD, annealed them. VASP, in r²SCAN+rVV10 without spin, then relaxed each glass's atoms and volume at 0 K. The melts were cooled under a load, which was chosen to bring six trial glasses near their measured densities. So fast a quench leaves more disorder than a real glass has, and the composition may really crystallise or unmix.", "cell": "Number 4 of 6. One cell's values scatter about the glass's.", "atoms_in_the_cell": {"Se": 71, "Si": 29}, "structure": {"method": "A learned potential's quench, last relaxed in r²SCAN+rVV10 by our DFT code.", "cubic_cell_side_angstrom": 14.779, "positions_angstrom": {"Se": [[5.65, 0.91, 0.97], [5.47, 0.19, 4.85], [4.29, 9.44, 13.89], [6.89, 3.75, 3.08], [6.78, 14.41, 9.81], [1.73, 4.47, 9.93], [1.46, 8.85, 4.36], [14.13, 4.15, 4.2], [12.85, 11.19, 9.47], [10.65, 14.22, 10.15], [4.67, 3.59, 2.83], [4.91, 5.87, 7.79], [2.68, 12.43, 8.32], [3.2, 8.93, 8.2], [8.66, 11.64, 8.26], [1.87, 6.09, 2.77], [1.11, 2.36, 6.62], [8.48, 9.92, 6.68], [13.51, 4.69, 8.15], [4.55, 10.7, 5.38], [13.34, 9.17, 12.59], [8.55, 0.56, 6.94], [14.39, 2.44, 0.36], [10.39, 8.25, 14.3], [11.47, 0.01, 14.75], [5.09, 12.2, 2.16], [4.21, 5.51, 14.39], [6.01, 12.81, 13.32], [11.52, 2.9, 2.32], [6.98, 7.79, 0.9], [0.77, 10.63, 5.79], [11.23, 6.88, 3.35], [7.45, 3.71, 6.36], [5.23, 11.08, 10.49], [10.98, 3.8, 13.75], [0.08, 7.82, 9.49], [13.41, 7.89, 3.78], [4.47, 2.04, 7.99], [7.6, 4.01, 0.79], [4.58, 7.38, 11.06], [13.74, 0.19, 8.71], [10.66, 9.6, 5.73], [7.02, 6.77, 8.43], [7.79, 5.85, 12.84], [13.57, 1.7, 11.89], [2.67, 0.13, 2.63], [8.39, 11.01, 0.72], [13.36, 6.01, 0.78], [1.77, 6.06, 6.51], [8.03, 0.88, 13.1], [2.27, 9.96, 2.43], [1.67, 10.64, 11.42], [13.19, 5.57, 11.82], [10.9, 3.0, 10.08], [1.36, 7.11, 13.09], [8.55, 13.28, 1.36], [2.07, 13.3, 4.28], [7.96, 7.08, 4.71], [2.88, 2.97, 5.05], [7.71, 9.43, 12.11], [13.69, 14.57, 2.97], [12.18, 11.09, 0.92], [4.42, 1.21, 11.82], [10.48, 11.57, 12.38], [11.61, 13.04, 6.55], [10.35, 6.06, 7.1], [8.57, 12.76, 4.59], [8.48, 1.52, 3.2], [13.96, 12.88, 12.67], [6.86, 3.51, 10.08], [14.77, 13.51, 1.15]], "Si": [[12.78, 1.2, 1.43], [1.52, 4.77, 4.63], [3.45, 11.56, 3.59], [3.15, 10.64, 9.67], [12.18, 13.28, 8.76], [8.13, 5.88, 6.65], [0.95, 4.32, 7.77], [0.54, 8.67, 11.55], [14.51, 5.61, 9.97], [7.75, 0.12, 4.82], [9.32, 13.2, 6.69], [10.17, 7.43, 5.26], [5.44, 9.31, 11.91], [5.89, 3.82, 8.05], [12.64, 3.87, 0.57], [3.63, 7.39, 13.13], [7.11, 14.29, 14.67], [8.21, 7.91, 13.74], [2.8, 10.7, 6.83], [12.91, 13.02, 14.7], [5.6, 1.61, 9.91], [6.28, 14.65, 12.0], [12.22, 3.52, 11.86], [4.87, 14.43, 2.69], [12.23, 1.12, 10.16], [6.46, 5.8, 14.7], [14.33, 5.98, 2.87], [12.69, 11.22, 11.77], [10.37, 10.56, 14.43]]}}, "density": {"method": "The volume that VASP's r²SCAN+rVV10 gave after the learned potential's quench.", "known_error": "It was about 4% under the measured density in 32 chalcogenide glasses and films.", "g_per_cm3": 3.3}, "thermal_conductivity": {"method": "Calculated by the harmonic theory of Allen and Feldman, in r²SCAN+rVV10 without spin, by our plane-wave PAW DFT code. That relaxed the cell's atoms again at its volume, to 0.003 eV/Å, and found its force constants by perturbation theory, at 300 eV and Γ. They were interpolated to 4×4×4 wavevectors, with the long-ranged forces of the Born charges. A mode's diffusivity sums its couplings to the others by the heat flux, and we gave that sum's delta function a Gaussian's standard deviation of 0.46 meV, which is four spacings of the lower half of the modes. The modes have Bose–Einstein statistics, and the structure is frozen at every temperature. Anharmonicity, the long free paths of sound waves, any electrons' heat and a film's interfaces are left out.", "known_error": "It usually reads low, and it failed its check on changes. For about 35 chalcogenide glasses and films at room temperature, it gave a median of about 0.75 of the measured value, and 0.6 to 1.15 for eight in ten. Most bulk selenides read about 0.7, as did Ge₂Sb₂Te₅, the best-measured film, while one laboratory's films and two Te-rich glasses mostly read high. It followed the changes among bulk Ge–Ga–Se glasses, but among like tellurides it did worse than assuming none. Other temperatures are unchecked, and many such glasses soften or crystallise below 600 K.", "at_300_k_w_per_m_k": 0.146, "along_x_y_and_z_at_300_k_w_per_m_k": [0.129, 0.139, 0.17], "by_temperature_w_per_m_k": {"100 K": 0.117, "150 K": 0.13, "200 K": 0.137, "250 K": 0.143, "300 K": 0.146, "400 K": 0.15, "500 K": 0.152, "600 K": 0.153}}, "dielectric_response": {"method": "Perturbation theory in r²SCAN+rVV10 by our DFT code, on one shifted k-point, with the ions' part from the harmonic modes at Γ. One soft mode can dominate that part in a cell.", "known_error": "These weren't checked against measurements, and defect levels in a quenched cell's gap can inflate them. In 99 chalcogenide cells the electronic constant was a median 6% above that of a method in VASP, and the static one 9%.", "electronic_dielectric_constant": 4.79, "static_dielectric_constant": 6.47, "mean_born_charges_e": {"Se": -0.91, "Si": 2.23}}, "run_times": ["r²SCAN+rVV10 relaxation, perturbation theory with a field and Allen–Feldman sums in our DFT code (100 atoms): 998 s on 16 vCPUs (AMD EPYC)."]}